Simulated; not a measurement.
{"formula": "RbMgF3", "space_group": "Pm-3m", "property": "Seebeck coefficient against doping and temperature", "of": {"carriers": "holes"}, "method": {"name": "Boltzmann equation at a constant relaxation time, on HSE06's bands with spin–orbit coupling, as our own script fitted them to its levels and r²SCAN's", "program": "The DFT code and BoltzTraP2 26.3.1", "known_error": "In our only tests with gaps over 1 eV in r²SCAN, on three oxides and TiCoSb, whose gaps reach 2.2 eV, it fell short of all 14 measured coefficients, typically by a third."}, "notes": ["BoltzTraP2 interpolated the bands from 60 k-points that symmetry leaves distinct, and misses further points near the edges by about 1 meV.", "Each mass is that of one parabolic band with as many holes and the same conductivity or Seebeck coefficient.", "While one sign of carrier conducts, the coefficient depends on how the relaxation time changes with energy, and not on its length. The second set of values has scattering in proportion to the density of states, which in doped crystals missed measurements by more, nearly always falling short, and sometimes had the wrong sign.", "Doping only moves the Fermi level in the static crystal's bands, which is crude at 10²¹ per cm³. Phonon drag and polarons are left out, and whether the crystal can be so doped or so heated isn't calculated.", "The remaining notes are on the crystal's structure and ground state.", "The gap of a halide in r²SCAN is typically 25 to 35% too narrow, by our tests."], "caution": "Some of these results are doubtful; see the notes after them.", "structure": {"cell": {"a": 4.06}, "sites": [["Rb", "1a", 0, 0, 0], ["Mg", "1b", 0.5, 0.5, 0.5], ["F", "3c", 0, 0.5, 0.5]], "relaxed_in": "r²SCAN", "starting_structure": "a calculated one from the Materials Project"}, "values": {"net_doping_per_cm3": [1e+18, 1e+19, 1e+20, 1e+21], "seebeck_coefficient_microvolt_per_K": {"300 K": [809, 611, 413, 219], "600 K": [890, 691, 493, 297], "900 K": [931, 733, 535, 337]}, "seebeck_coefficient_with_scattering_by_density_of_states_microvolt_per_K": {"300 K": [757, 559, 362, 180], "600 K": [845, 647, 449, 254], "900 K": [894, 696, 498, 301]}, "conductivity_over_relaxation_time_1e18_per_ohm_m_s": {"300 K": [0.0069, 0.069, 0.69, 6.8], "600 K": [0.0059, 0.059, 0.59, 5.8], "900 K": [0.0051, 0.051, 0.51, 5.0]}, "fermi_level_below_the_valence_band_top_eV": {"300 K": [-0.18, -0.12, -0.06, 0.01], "600 K": [-0.41, -0.29, -0.17, -0.05], "900 K": [-0.67, -0.49, -0.31, -0.13]}, "conductivity_mass_in_electron_masses": {"300 K": [4.1, 4.1, 4.1, 4.2], "600 K": [4.8, 4.8, 4.8, 4.9], "900 K": [5.5, 5.5, 5.5, 5.6]}, "seebeck_mass_in_electron_masses": {"300 K": [12, 12, 12, 11], "600 K": [11, 11, 11, 11], "900 K": [9.9, 9.9, 9.9, 9.8]}, "highest_power_factor_over_relaxation_time_1e10_W_per_m_K2_s": {"300 K": 32, "600 K": 51, "900 K": 57}, "doping_at_that_power_factor_per_cm3": {"300 K": 1e+21, "600 K": 1e+21, "900 K": 1e+21}, "seebeck_coefficient_at_that_power_factor_microvolt_per_K": {"300 K": 219, "600 K": 297, "900 K": 337}, "gap_of_these_bands_eV": 9.59}, "ground_state": {"method": "r²SCAN", "program": "dft", "energy_above_hull_meV_per_atom": 0, "magnetic_order": "none"}, "notes_on_the_results": {"notes": ["The bands are r²SCAN's, corrected by a fit to HSE06's own levels at 58 k-points. Near the edges the fit misses a point that is left out of it by about 1 meV, on average.", "The bands have a gap of 9.59 eV, against a gap of 8.31 eV in r²SCAN with spin–orbit coupling.", "Within 0.3 eV of their top, the valence bands have maxima at R (one valley, shared by 2 bands), at R (one valley, 0.04 eV lower), at Γ (one valley, shared by 2 bands, 0.10 eV lower) and at Γ (one valley, 0.22 eV lower). Valleys with a barrier of under 15 meV between them count as one.", "The highest power factor is sought among the dopings of 10¹⁷ to 10²¹ per cm³ that give the coefficient the carriers' own sign, and leave the Fermi level within 0.5 eV of the gap. At 300, 600 and 900 K it is still rising at one of those limits."]}, "run_times": {"this_property": ["r²SCAN+SOC single point with band energies, 5 runs (5 atoms, 128 k-points): from 7 s (bands at 5 k-points) to 14 s (bands at 57 k-points) on 4 vCPUs (Intel Xeon), summing to 48 s.", "Gaussian-process model of a hybrid's correction to the bands, 3 runs: 1 to 2 s each on 4 vCPUs (AMD EPYC), summing to 4 s.", "HSE06+SOC single point with band energies, 2 runs (5 atoms, 5×5×5 k-mesh, light settings): 32 s (bands at 20 k-points) and 38 s (bands at 28 k-points) on 16 vCPUs (Intel Xeon).", "BoltzTraP2, band interpolation and Boltzmann transport (5 atoms, 9 bands, 60 irreducible k-points): 9 s on 4 vCPUs (AMD EPYC).", "BoltzTraP2, band interpolation and search for valleys (5 atoms, 9 bands, 60 irreducible k-points): 4 s on 4 vCPUs (AMD EPYC).", "Together these used 23 vCPU-minutes."]}}